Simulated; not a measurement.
{"formula": "Cu2HgSiTe2Se2", "space_group": "C2", "property": "point defect", "of": {"defect": "Se on Te's site"}, "method": {"name": "r²SCAN+rVV10 supercell at one k-point, searched from several starting structures in PBEsol, corrected for its size, and set against HSE06's band edges", "program": "VASP 6.6.1, with our DFT code for the band edges and the permittivity, and pydefect 0.10.1 for the correction"}, "notes": ["An electron that might trap itself beside it wasn't sought. Only the nearest neighbours are listed, so longer bonds may be left out.", "The remaining notes are on the crystal's structure and ground state.", "r²SCAN+rVV10 puts Cu's and Ag's filled d levels too high, so such a compound's gap is typically 0.6 to 1.1 eV too narrow, and can close."], "caution": "Some of these results are doubtful; see the notes after them.", "structure": {"cell": {"a": 12.661, "b": 5.932, "c": 5.909, "beta": 116.7}, "sites": [["Cu", "4c", 0.2499, 0, 0.2774], ["Hg", "2a", 0, 0.507, 0], ["Si", "2b", 0, 0.0332, 0.5], ["Te", "4c", 0.1391, 0.7859, 0.8607], ["Se", "4c", 0.1297, 0.2366, 0.4011]], "relaxed_in": "r²SCAN+rVV10", "starting_structure": "a calculated one from the Open Quantum Materials Database"}, "values": {"host_band_gap_eV": 0.84, "stable_charges": [0], "transition_levels": [], "formation_energy_with_fermi_level_at_valence_band_top_eV": {"0": 0.06}, "formation_energy_with_fermi_level_in_mid_gap_eV": 0.06, "growth_for_these_energies": {"favours_the_defect": "most", "chemical_potentials_from_elements_at_0_K_eV": {"Se": -0.59, "Te": -0.14}, "in_equilibrium_with": ["the phases into which the crystal would decompose, in its place", "solid Cu₄Si from our own calculations", "solid Cu₇Te₄ from OQMD", "solid SiSe₂ (structure by analogy)", "solid Cu₅Si₂Se₇ (structure by analogy)"]}}, "ground_state": {"method": "r²SCAN+rVV10", "program": "our DFT code", "energy_above_hull_meV_per_atom": 31, "magnetic_order": "none"}, "notes_on_the_results": {"notes": ["Charges from +2 to −2 were calculated, in a supercell of 48 atoms whose images lie 11.0 Å apart. There, at one mean-value k-point, away from Γ, VASP relaxed 15 defect structures with PBEsol, and then, with r²SCAN+rVV10, the best at each charge that the defect held. A relaxation stops, often at its first step in the second functional, once it is predicted to gain under 4 meV more in the first or 8 meV in the second, and that gain is counted. One that runs out of steps may have up to 50 meV left. The size correction (after Kumagai and Oba) uses a static permittivity of 12.4 to 15.8 by axis, from our DFT code's perturbation theory with r²SCAN. That functional gives this crystal a direct gap of only 0.25 eV, so the permittivity is a rough one, from a coarse k-mesh that avoids the points of high symmetry.", "Aligned by the mean electrostatic potential, HSE06's valence-band top lies 0.46 eV below r²SCAN+rVV10's, and its conduction-band bottom 0.15 eV above r²SCAN+rVV10's, whose gap is 0.23 eV with the supercell's settings. These values leave out spin–orbit coupling, which narrows the ground state's gap by 0.06 eV. Unless it is said below, a deep level stays put while those edges move, so its depth changes by that edge's shift.", "The defect is neutral at every Fermi level, with no level in the gap.", "At a charge of 0, it has 1 Si at 2.33 Å, 2 Cu at 2.43 Å and 1 Hg at 2.73 Å, where Te had 1 Si at 2.53 Å, 2 Cu at 2.56 Å and 1 Hg at 2.80 Å.", "These energies put the crystal 31 meV per atom above its competing phases of other formulas, so it is taken as level with them, which narrows the chemical potentials' range or fixes them."], "on_the_method": {"known_error": "This sort of defect wasn't checked systematically, but donors' levels deeper than 0.1 eV were 0.4 eV from measured ones on average, and anion vacancies' 0.6 eV; formation energies were 0.5 eV off for Schottky and Frenkel pairs, nearly all in halides, and a like calculation of neutral oxygen vacancies was 0.8 eV off."}}, "run_times": {"this_property": ["Our DFT code, r²SCAN single point, 2 runs (8 atoms): 9 s (48 k-points) and 23 s (200 k-points) on 4 vCPUs (AMD EPYC).", "Our DFT code, r²SCAN single point with band energies (8 atoms, 135 k-points, bands at 172 k-points): 20 s on 16 vCPUs (AMD EPYC).", "Our DFT code, r²SCAN single point with band energies (8 atoms, 135 k-points, bands at 5 k-points): 14 s on 4 vCPUs (AMD EPYC).", "Our DFT code, HSE06 single point with band energies, 2 runs (8 atoms, 75 k-points): 95 s (bands at 1 k-point) and 2.4 min (bands at 5 k-points) on 16 vCPUs (AMD EPYC).", "Our DFT code, HSE06 single point (8 atoms, 75 k-points): 59 s on 16 vCPUs (AMD EPYC).", "Our DFT code, r²SCAN single point with band energies (8 atoms, 5×5×5 k-mesh, bands at 4 k-points): 13 s on 4 vCPUs (AMD EPYC 9R45).", "Our DFT code, r²SCAN DFPT permittivity and Born charges with their ground state (8 atoms, 50 k-points): 7.2 min on 4 vCPUs (AMD EPYC 9R45).", "Our DFT code, r²SCAN DFPT Γ-point phonons with their ground state (8 atoms, 50 k-points): 57 min on 4 vCPUs (Intel Xeon 6975P-C).", "pydefect, finite-size charge corrections, 12 runs: 2 s each on 4 vCPUs (AMD EPYC), summing to 24 s.", "Its runs, timed or not, include those on the perfect crystal, and any on an element, but not those behind its hull of competing phases."]}}